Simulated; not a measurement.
{"title": "Dissociative adsorption, on bare Pt(111): Ta(NMe₂)₅ dissociates at its bond to NMe₂", "sort": "dissociative adsorption", "process": "Steps of this sort occur in chemical vapour and atomic layer deposition. These molecules and this surface are one of many combinations that were calculated for comparison, and need not be a working process.", "equation": "Ta(NMe₂)₅ → Ta(NMe₂)₄* + NMe₂*", "notation": "A star marks what is bound to the surface. NMe₂ is dimethylamido.", "surface": "bare Pt(111)", "molecules": ["Ta(NMe₂)₅, pentakis(dimethylamido)tantalum (PDMAT)"], "series": [{"series": "on several surfaces: Ta(NMe₂)₅ dissociates at its bond to NMe₂", "what_changes": "the surface", "here": "bare Pt(111)"}, {"series": "on bare Pt(111): TaL₅ dissociates at its bond to L", "what_changes": "the ligand L", "here": "NMe₂"}], "method": {"slab": "The slab was cut from the bulk crystal, with 4 atomic layers. The lowest 2 are held at the bulk's places. The cell has r²SCAN+rVV10's own lattice constants. For this record DFT relaxed all but the 32 held atoms of the slab's 64 (Pt₆₄), in a periodic cell of 11.10 by 11.10 Å at 120° (1.07 nm²) that is 27.5 Å high.", "dft": "Plane-wave PAW DFT in our DFT code, with a cutoff of 570 eV (around which the plane waves fade out), a 3×3 mesh of k-points centred on Γ, Gaussian smearing of 0.2 eV and a dipole correction. Each gas is one molecule in a box, at the same cutoff. Structures were converged on r²SCAN+rVV10's own forces, to 0.03 eV/Å unless a doubt says otherwise, by our optimiser, in which a learned potential only chooses the next point. Each energy is then a single point with a search for lower electronic states, magnetic ones included. The values in rev-vdW-DF2 and RPBE are such single points on r²SCAN+rVV10's structures, and not those methods' own minima or saddles. RPBE has no dispersion term, so can put a state that dispersion binds, as it does a large adsorbed molecule, far too high.", "search": "Paths were searched with the potential PET-MAD (PET-MAD-S 1.6, learned from r²SCAN without spin), with D3(BJ) added. From 6 choices of reacting atoms it relaxed 224 poses with the bonds half made, tried to climb from 32 of them to saddles, and drove the bonds from 20 other starts, and found 13 paths, repeats included. The choices were of these sorts: over one Pt atom; with the molecule's Ta brought to a Pt atom bonded to nine Pt, and its N to a Pt atom bonded to nine Pt; with only the ligand brought to a Pt atom bonded to nine Pt. A second learned potential made 181 further searches for saddles and relaxed 200 poses of the adsorbed gas. The path that is given began as the second potential's proposal. 4 of the lowest paths were then tried in DFT. The record gives one that runs downhill from the gas if there is one, and otherwise the lowest, preferring those without side reactions. Each saddle has a negative curvature in DFT, and was followed down on both sides. A lower path, or another reaction altogether, may exist. Any barrier between the gas and the path's start wasn't searched for in DFT. For the product, DFT also began from a like step's form, with this step's elements put in and relaxed on a learned potential.", "zero_point_terms": "They are harmonic, from the vibrations of 15 atoms at and around the reacting bonds, with all the others held. Each is for r²SCAN+rVV10's own states, and needn't suit a method whose value is between others. None is given for a value whose free molecule isn't wholly among those atoms. ", "warnings": "The optimiser's points go through the program's interface for dynamics, which can warn of a trajectory's energy whenever the search jumps to an unrelated structure. A real change of electronic state at a given structure shows against its single point, and is then listed as a doubt."}, "known_errors": ["This sort of step missed our check against measurements. Against 10 barriers from the gas to the dissociation of H₂, CH₄ and NH₃ on elemental metals, derived from experiments, r²SCAN+rVV10 was off by 0.34 eV on average (55% of their mean size), and too low in 9. Of 24 differences over 0.3 eV between those cases, r²SCAN+rVV10 had the right sign in 24, and was off by 0.26 eV (35%) on average. Most of the references are for a rigid face, where ours relaxes. That of H₂ on Ru is on the way in from the gas, where ours is a later saddle. No precursor was checked.", "In 97 random steps of this kind, searched with one potential, a second search with twice the tries found a path more than 0.1 eV lower, or one with no barrier, in 16, where barriers averaged 0.9 eV. Three slower ones hadn't ended, and neither search can find a mechanism that wasn't among its routes.", "On our structures, mostly of non-metals, VASP's single points repeated 133 of r²SCAN+rVV10's barriers to 0.008 eV on average (1% of their mean size), and 159 reaction energies to 0.012 eV (1%). A finer k-mesh moved such values by under 0.01 eV on average (under 1%), and by 0.17 eV at most.", "Energies are electronic ones, extrapolated to no smearing, with no zero-point, thermal or entropy terms and no spin–orbit coupling. They hold for this slab and coverage, and the slab's size wasn't varied for this case."], "doubts": ["Some of these results are doubtful; see the notes after them."], "reacting_bonds": {"site_and_mechanism": "over one Pt atom", "bonds_to_break": ["Ta65–N67"], "pairs_that_the_search_drew_together": ["Ta65–Pt60", "N67–Pt60"]}, "outcome": "Two saddles were found on the path.", "values": [{"quantity": "barrier, for a later part of the step", "definition": "The energy of saddle 2 less that of intermediate 1. It's the path's largest rise from a minimum to a later saddle. In RPBE, another of the path's saddles or minima gives a larger value, which is the one given.", "eV": null, "withheld_because": ["The barrier counts from a state in which the step's bond has already parted, so it's a later move's."]}, {"quantity": "saddle's energy from the gas, for a later part of the step", "definition": "The energy of saddle 2 less that of the reactants apart. It's negative where the saddle lies below the gas's level. In rev-vdW-DF2 and RPBE, another of the path's saddles or minima gives a larger value, which is the one given.", "eV": {"r²SCAN+rVV10": -2.21, "rev-vdW-DF2": -1.43, "RPBE": 2.42}, "agreement": "The slab's 2 methods with dispersion agree on the sign, and span 0.78 eV, or 35% of r²SCAN+rVV10's value. RPBE, without dispersion, has the opposite sign to r²SCAN+rVV10."}, {"quantity": "reverse barrier, for a part of the step", "definition": "The energy of saddle 2 less that of the path's end. It's the largest such rise on the way back from the path's end. In rev-vdW-DF2 and RPBE, another of the path's saddles or minima gives a larger value, which is the one given.", "eV": {"r²SCAN+rVV10": 0.18, "rev-vdW-DF2": 0.22, "RPBE": 0.51}, "agreement": "The slab's 2 methods with dispersion span 0.04 eV, or 22% of r²SCAN+rVV10's value.", "zero_point_term_to_add_eV": {"r²SCAN+rVV10": 0.0}}, {"quantity": "largest rise", "definition": "Each method's own largest rise from one state to a later one, between the reactants and the products, among the states that it calculated. In r²SCAN+rVV10 it's from intermediate 1 to saddle 2.", "eV": null, "withheld_because": ["The barrier counts from a state in which the step's bond has already parted, so it's a later move's."]}, {"quantity": "reaction energy", "definition": "The energy of the path's end less that of the reactants apart. It's negative where the step releases energy. The product is the minimum in which this path ends, and may not be the lowest.", "eV": {"r²SCAN+rVV10": -2.39, "rev-vdW-DF2": -1.65, "RPBE": 1.91}, "agreement": "The slab's 2 methods with dispersion agree on the sign, and span 0.74 eV, or 31% of r²SCAN+rVV10's value. RPBE, without dispersion, has the opposite sign to r²SCAN+rVV10."}, {"quantity": "reaction energy to the lowest product found", "definition": "The same equation's energy, to the lowest product found, which DFT relaxed from a form that this or a like step had reached. This case's series take this value. In it Ta65 is bonded to N103, N94, N76, N85, Pt60, Pt59, Pt55 and Pt64; N67 is bonded to C68, C66, Pt58 and Pt57.", "eV": {"r²SCAN+rVV10": -3.5, "rev-vdW-DF2": -2.56, "RPBE": 1.46}, "agreement": "The slab's 2 methods with dispersion agree on the sign, and span 0.94 eV, or 27% of r²SCAN+rVV10's value. RPBE, without dispersion, has the opposite sign to r²SCAN+rVV10."}], "notes": ["No rate is given, since the barrier or the vibrations that were calculated don't support one."], "states": {"about": "All of these are r²SCAN+rVV10's, unless a key names another method. An atom's number is its place in the cell, and a bonded neighbour is any atom within about 1.3 times the sum of the covalent radii, which at a saddle can be a mere contact. Energies count from the surface before the step, with any arriving gas far away. An imaginary wavenumber is from DFT's curvature along a direction that the optimiser's model gave, so its size is a lower limit. Where a molecule has no bound empty level, its LUMO is a state of its box. A d band's centre is taken from 10 eV below the Fermi level to 5 eV above. The dipole is the whole cell's, and is positive where its positive end is on top.", "in_order": [{"state": "the surface before the step", "is": "a minimum", "bonded_neighbours_Å": {"Pt60": "9 Pt at 2.77 to 2.79"}, "bader_charges_e": {"Pt60": -0.05}, "work_function_eV": 5.82, "d_band_centres_from_the_fermi_level_eV": {"Pt60": -2.43}, "dipole_e_Å": 0.0}, {"state": "the arriving gas", "is": "a molecule of TaC₁₀H₃₀N₅", "lengths_Å": {"Ta65–N67": 2.03}, "bonded_neighbours_Å": {"Ta65": "N94 1.98, N103 2.03, N67 2.03, N76 2.04, N85 2.04", "N67": "C68 1.44, C66 1.45, Ta65 2.03"}, "bader_charges_e": {"Ta65": 2.64, "N67": -1.22}, "homo_lumo_gap_eV": {"r²SCAN+rVV10": 3.62}}, {"state": "the path's start", "is": "a minimum", "energy_eV": -2.24, "lengths_Å": {"Ta65–N67": 2.49, "Ta65–Pt60": 3.43, "N67–Pt60": 2.11}, "bonded_neighbours_Å": {"Pt60": "N67 2.11, 9 Pt at 2.74 to 2.96", "Ta65": "N76 2.04, N94 2.06, N103 2.27, N85 2.28, N67 2.49, Pt59 2.66, Pt64 2.85, Pt63 3.23", "N67": "C66 1.48, C68 1.48, Pt60 2.11, Ta65 2.49"}, "bader_charges_e": {"Pt60": 0.17, "Ta65": 2.48, "N67": -1.03, "sum over the atoms from the gas": 0.55}, "work_function_eV": 3.44, "dipole_e_Å": 1.4, "other_bonds_since_the_reactants": "Pt59–Ta65, Pt63–Ta65, Pt63–N103, Pt64–Ta65 and Pt64–N85 formed"}, {"state": "saddle 1", "is": "a saddle", "energy_eV": -2.22, "lengths_Å": {"Ta65–N67": 2.92, "Ta65–Pt60": 3.65, "N67–Pt60": 2.08}, "imaginary_wavenumber_per_cm": 31, "bonded_neighbours_Å": {"Pt60": "N67 2.08, 9 Pt at 2.74 to 2.97", "Ta65": "N76 2.04, N94 2.05, N103 2.16, N85 2.28, Pt59 2.64, Pt64 2.86, Pt63 3.01", "N67": "C66 1.46, C68 1.47, Pt60 2.08"}, "bader_charges_e": {"Pt60": 0.2, "Ta65": 2.44, "N67": -0.98, "sum over the atoms from the gas": 0.55}, "work_function_eV": 3.5, "dipole_e_Å": 1.37, "other_bonds_since_the_reactants": "Pt59–Ta65, Pt63–Ta65, Pt63–N103, Pt64–Ta65 and Pt64–N85 formed"}, {"state": "intermediate 1", "is": "a minimum", "energy_eV": -2.27, "lengths_Å": {"Ta65–N67": 3.61, "Ta65–Pt60": 3.94, "N67–Pt60": 2.05}, "bonded_neighbours_Å": {"Pt60": "N67 2.05, 9 Pt at 2.72 to 2.99", "Ta65": "N76 2.03, N94 2.04, N103 2.10, N85 2.30, Pt59 2.60, Pt63 2.83, Pt64 2.93", "N67": "C66 1.45, C68 1.46, Pt60 2.05"}, "bader_charges_e": {"Pt60": 0.21, "Ta65": 2.41, "N67": -0.95, "sum over the atoms from the gas": 0.54}, "work_function_eV": 3.52, "dipole_e_Å": 1.36, "other_bonds_since_the_reactants": "Pt59–Ta65, Pt63–Ta65, Pt63–N103, Pt64–Ta65 and Pt64–N85 formed"}, {"state": "saddle 2", "is": "a saddle", "energy_eV": -2.21, "lengths_Å": {"Ta65–N67": 3.79, "Ta65–Pt60": 4.08, "N67–Pt60": 2.04}, "imaginary_wavenumber_per_cm": 55, "bonded_neighbours_Å": {"Pt60": "N67 2.04, 9 Pt at 2.72 to 2.99", "Ta65": "N76 2.03, N103 2.04, N94 2.04, N85 2.31, Pt59 2.61, Pt63 2.89, Pt64 3.05", "N67": "C66 1.45, C68 1.45, Pt60 2.04"}, "bader_charges_e": {"Pt60": 0.21, "Ta65": 2.45, "N67": -0.94, "sum over the atoms from the gas": 0.56}, "work_function_eV": 3.6, "dipole_e_Å": 1.31, "other_bonds_since_the_reactants": "Pt59–Ta65, Pt63–Ta65, Pt64–Ta65 and Pt64–N85 formed"}, {"state": "the path's end", "is": "a minimum", "energy_eV": -2.39, "lengths_Å": {"Ta65–N67": 4.31, "Ta65–Pt60": 4.56, "N67–Pt60": 2.04}, "bonded_neighbours_Å": {"Pt60": "N67 2.04, 9 Pt at 2.73 to 2.98", "Ta65": "N103 1.98, N76 2.01, N94 2.02, N85 2.25, Pt59 2.83, Pt63 2.86", "N67": "C66 1.45, C68 1.45, Pt60 2.04"}, "bader_charges_e": {"Pt60": 0.21, "Ta65": 2.47, "N67": -0.94, "sum over the atoms from the gas": 0.56}, "work_function_eV": 3.61, "dipole_e_Å": 1.3, "other_bonds_since_the_reactants": "Pt59–Ta65, Pt63–Ta65 and Pt64–N85 formed"}]}, "structures": {"about": "Positions in Å of the reacting groups and the atoms that hold them, with the vacuum along +z. The slab is periodic in its plane, so two bonded atoms may be printed a cell apart. The minima and saddles are r²SCAN+rVV10's.", "the path's start": "Pt59 8.28 1.58 13.04; Pt60 6.91 3.96 13.08; Pt63 11.04 1.59 13.11; Pt64 9.76 4.08 13.13; Ta65 9.00 2.56 15.41; C66 5.74 2.70 15.53; N67 6.78 3.67 15.16; C68 6.30 4.94 15.76; H69 4.75 3.05 15.20; H70 5.91 1.72 15.08; H71 5.71 2.57 16.62; H72 6.79 5.81 15.34; H73 6.43 4.92 16.85; H74 5.23 5.05 15.54; C75 8.53 0.49 17.70; N76 8.20 0.93 16.34; C77 7.33 -0.12 15.83; H78 7.65 0.55 18.35; H79 9.34 1.08 18.14; H80 8.84 -0.56 17.68; H81 6.95 0.11 14.83; H82 6.47 -0.26 16.50; H83 7.86 -1.08 15.77; C84 11.62 4.89 15.38; N85 10.22 4.46 15.16; C86 9.46 5.59 15.73; H87 12.34 4.26 14.84; H88 11.86 4.89 16.45; H89 11.75 5.91 15.00; H90 9.77 5.76 16.76; H91 8.40 5.38 15.72; H92 9.65 6.50 15.15; C93 7.94 3.30 18.29; N94 9.04 3.23 17.36; C95 10.24 3.60 18.08; H96 7.03 2.88 17.86; H97 7.74 4.35 18.57; H98 8.16 2.76 19.22; H99 10.38 2.92 18.94; H100 11.13 3.52 17.46; H101 10.19 4.62 18.50; C102 12.20 1.75 15.89; N103 10.92 1.37 15.24; C104 10.79 -0.06 15.59; H105 12.47 2.78 15.71; H106 12.11 1.58 16.97; H107 13.00 1.12 15.50; H108 11.66 -0.61 15.22; H109 10.75 -0.17 16.67; H110 9.90 -0.50 15.14", "saddle 1": "Pt59 8.25 1.61 13.05; Pt60 6.86 3.99 13.09; Pt63 11.02 1.59 13.12; Pt64 9.74 4.09 13.13; Ta65 9.22 2.40 15.38; C66 5.65 2.79 15.54; N67 6.65 3.78 15.14; C68 6.15 5.04 15.72; H69 4.64 3.06 15.17; H70 5.89 1.79 15.16; H71 5.59 2.74 16.63; H72 6.71 5.90 15.36; H73 6.22 4.99 16.81; H74 5.10 5.20 15.44; C75 8.68 0.34 17.62; N76 8.33 0.80 16.28; C77 7.38 -0.18 15.78; H78 7.81 0.40 18.29; H79 9.50 0.90 18.06; H80 8.97 -0.72 17.58; H81 6.95 0.12 14.83; H82 6.56 -0.31 16.51; H83 7.86 -1.16 15.64; C84 11.58 4.96 15.39; N85 10.22 4.44 15.16; C86 9.35 5.46 15.76; H87 12.35 4.39 14.86; H88 11.80 4.98 16.46; H89 11.65 6.00 15.02; H90 9.65 5.63 16.80; H91 8.33 5.14 15.74; H92 9.45 6.41 15.20; C93 8.01 3.15 18.17; N94 9.17 3.08 17.32; C95 10.32 3.50 18.07; H96 7.15 2.66 17.71; H97 7.75 4.19 18.38; H98 8.19 2.67 19.14; H99 10.46 2.85 18.95; H100 11.24 3.45 17.49; H101 10.22 4.52 18.47; C102 12.35 1.78 15.86; N103 11.08 1.31 15.27; C104 11.03 -0.13 15.62; H105 12.52 2.83 15.66; H106 12.33 1.60 16.94; H107 13.18 1.22 15.42; H108 11.92 -0.63 15.21; H109 11.04 -0.23 16.71; H110 10.14 -0.60 15.21", "saddle 2": "Pt59 8.29 1.65 13.12; Pt60 6.79 4.06 13.11; Pt63 11.07 1.60 12.99; Pt64 9.73 4.07 13.11; Ta65 9.52 2.05 15.38; C66 5.35 3.18 15.55; N67 6.35 4.12 15.10; C68 5.98 5.43 15.59; H69 4.34 3.40 15.13; H70 5.61 2.15 15.27; H71 5.26 3.24 16.64; H72 6.72 6.18 15.31; H73 5.91 5.40 16.69; H74 4.99 5.76 15.20; C75 8.94 -0.08 17.45; N76 8.54 0.44 16.15; C77 7.35 -0.30 15.76; H78 8.15 0.07 18.20; H79 9.85 0.40 17.82; H80 9.12 -1.16 17.37; H81 6.86 0.17 14.90; H82 6.63 -0.32 16.59; H83 7.60 -1.34 15.50; C84 11.48 4.86 15.43; N85 10.17 4.25 15.16; C86 9.20 5.17 15.79; H87 12.30 4.34 14.91; H88 11.67 4.85 16.52; H89 11.50 5.91 15.10; H90 9.48 5.33 16.84; H91 8.21 4.74 15.74; H92 9.22 6.14 15.28; C93 7.91 2.77 17.92; N94 9.20 2.74 17.27; C95 10.23 3.23 18.15; H96 7.17 2.20 17.36; H97 7.54 3.81 18.01; H98 7.97 2.37 18.94; H99 10.28 2.61 19.06; H100 11.21 3.20 17.68; H101 10.04 4.26 18.50; C102 12.55 1.72 15.98; N103 11.31 1.10 15.52; C104 11.46 -0.35 15.69; H105 12.52 2.80 15.92; H106 12.75 1.42 17.02; H107 13.39 1.38 15.35; H108 12.33 -0.70 15.11; H109 11.65 -0.58 16.74; H110 10.58 -0.88 15.33", "the path's end": "Pt59 8.37 1.66 13.11; Pt60 6.81 4.06 13.09; Pt63 11.09 1.62 12.92; Pt64 9.73 4.05 13.04; Ta65 9.87 1.70 15.51; C66 5.29 3.29 15.53; N67 6.35 4.16 15.07; C68 6.08 5.50 15.55; H69 4.30 3.59 15.13; H70 5.47 2.25 15.23; H71 5.23 3.35 16.63; H72 6.90 6.18 15.30; H73 5.96 5.47 16.64; H74 5.14 5.91 15.12; C75 8.89 -0.44 17.31; N76 8.57 0.29 16.09; C77 7.19 0.02 15.77; H78 8.18 -0.18 18.12; H79 9.90 -0.23 17.67; H80 8.80 -1.52 17.13; H81 6.84 0.65 14.96; H82 6.54 0.20 16.65; H83 7.04 -1.03 15.47; C84 11.48 4.22 15.47; N85 10.09 3.90 15.09; C86 9.27 4.89 15.80; H87 12.21 3.59 14.95; H88 11.59 4.10 16.56; H89 11.71 5.27 15.22; H90 9.57 4.91 16.86; H91 8.23 4.62 15.72; H92 9.45 5.89 15.38; C93 8.37 2.80 17.81; N94 9.71 2.42 17.40; C95 10.61 2.40 18.52; H96 7.69 2.86 16.95; H97 8.35 3.78 18.30; H98 7.96 2.06 18.51; H99 10.22 1.76 19.33; H100 11.59 2.01 18.23; H101 10.76 3.40 18.95; C102 12.85 1.24 16.14; N103 11.52 0.69 15.94; C104 11.62 -0.76 15.86; H105 12.84 2.29 16.41; H106 13.36 0.69 16.94; H107 13.46 1.13 15.22; H108 12.35 -1.04 15.08; H109 11.97 -1.17 16.82; H110 10.67 -1.21 15.58"}, "notes_on_the_results": {"doubts": ["At the path's start Ta65–N67 parted already. No saddle was located for that, and one may lie higher.", "The program warned of the electronic state or energy of the lowest product (unconfirmed state).", "In saddle 2 the molecule comes within 2.7 Å of its periodic image, so the values are those of a crowded layer.", "At saddle 2 none of the step's own bonds is clearly forming or breaking: each is either well beyond a bond's length or little changed by the unstable mode, in which N103 moves most. So it's either a very loose saddle or that of another motion on the way, such as a group's turning. Values that rest on it are this path's, and a better path may lie lower.", "The program warned of the electronic state or energy of the surface before the step (unconfirmed nonmagnetic state).", "The program warned of the electronic state or energy of the path's start (unconfirmed nonmagnetic state).", "The program warned of the electronic state or energy of saddle 1 (unconfirmed nonmagnetic state).", "The program warned of the electronic state or energy of intermediate 1 (unconfirmed nonmagnetic state).", "The program warned of the electronic state or energy of saddle 2 (unconfirmed nonmagnetic state).", "The program warned of the electronic state or energy of the path's end (unconfirmed nonmagnetic state)."]}, "run_times": ["search for the step's paths with the learned potential PET-MAD and D3(BJ) (110 atoms): 7,400 s on 16 vCPUs (AMD EPYC).", "first guesses at the step's saddles with the learned potential PET-MAD and D3(BJ) (110 atoms): 1,105 s on 16 vCPUs (AMD EPYC).", "searches for saddles and their ends with a learned potential, and not DFT, 3 runs (110 atoms): 19 to 776 s each on one shared H100.", "turning groups about their bonds, with no energies: 3 s on 4 vCPUs (Intel Xeon).", "relaxations with a learned potential, and not DFT, 2 runs (110 atoms): 33 to 43 s each on one shared H100.", "checks of the proposed structures with the learned potential PET-MAD and D3(BJ), 2 runs (110 atoms): 18 to 150 s each on 8 vCPUs (AMD EPYC, Intel Xeon).", "r²SCAN+rVV10 relaxation in our DFT code, with the learned potential PET-MAD choosing the steps, 7 runs (64 to 110 atoms): 159 to 1,098 s each on 16 vCPUs (AMD EPYC, Intel Xeon).", "r²SCAN+rVV10 single point in our DFT code, with a search for lower electronic states, 12 runs (64 to 110 atoms): 2,092 to 8,208 s each on 16 vCPUs (AMD EPYC, Intel Xeon, Intel Xeon 6975P-C, Intel Xeon Platinum 8488C).", "r²SCAN+rVV10 relaxation of a molecule in our DFT code, with the learned potential PET-MAD choosing the steps (46 atoms): 72 s on 16 vCPUs (AMD EPYC).", "r²SCAN+rVV10 single point of a molecule in our DFT code, with a search for lower electronic states (46 atoms): 74 s on 16 vCPUs (AMD EPYC).", "r²SCAN+rVV10 search for saddles and their ends in our DFT code, with the learned potential PET-MAD choosing the steps (110 atoms): 11,517 s on 16 vCPUs (Intel Xeon).", "search for the lowest product with the learned potential PET-MAD and D3(BJ) (110 atoms): 631 s on 16 vCPUs (AMD EPYC).", "r²SCAN+rVV10 relaxation in our DFT code, with the learned potential PET-MAD choosing the steps (110 atoms): 2,306 s on 32 vCPUs (AMD EPYC 9755).", "r²SCAN+rVV10 single point in our DFT code, with a search for lower electronic states (110 atoms): 2,125 s on 32 vCPUs (AMD EPYC 9755).", "rev-vdW-DF2 single point in our DFT code, with a search for lower electronic states, 2 runs (64 to 110 atoms): 528 to 1,051 s each on 16 vCPUs (AMD EPYC, Intel Xeon Platinum 8488C).", "RPBE single point in our DFT code, with a search for lower electronic states, 2 runs (64 to 110 atoms): 536 to 1,147 s each on 16 vCPUs (AMD EPYC, AMD EPYC 9755).", "rev-vdW-DF2 single point of a molecule in our DFT code, with a search for lower electronic states (46 atoms): 90 s on 16 vCPUs (Intel Xeon).", "RPBE single point of a molecule in our DFT code, with a search for lower electronic states (46 atoms): 26 s on 16 vCPUs (Intel Xeon).", "rev-vdW-DF2 single points on 5 structures in our DFT code, with a search for lower electronic states (110 atoms): 5,560 s on 16 vCPUs (Intel Xeon).", "RPBE single points on 5 structures in our DFT code, with a search for lower electronic states (110 atoms): 2,481 s on 16 vCPUs (AMD EPYC).", "r²SCAN+rVV10 force constants by finite differences in our DFT code, 7 runs (46 to 110 atoms): 254 to 4,892 s each on 16 vCPUs (AMD EPYC, Intel Xeon)."]}